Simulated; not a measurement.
{"formula": "Cu4Au3Ga2", "space_group": "C2/m", "property": "optical response and colour of a metal", "method": {"name": "r²SCAN", "program": "dft", "known_error": "In our tests on 21 metals, its reflectance near 633 nm missed the measured one by 4 percentage points in the median, but by 19 to 28 in copper, TiN and AuAl₂, and in an earlier test by 38 in VN."}, "notes": ["The spectrum is that of independent particles, without local fields or spin–orbit coupling. The free electrons' damping isn't calculated, but taken as 0.1 eV. The transitions between bands are smeared by 0.1 eV, and their lifetimes, which would smooth peaks and dips, are left out.", "A reflectance is a flat surface's at normal incidence, and the colour is that of its mirror reflection in daylight. They and ε are means over polarisations. The film is free-standing and has that mean ε, and the sunlight is AM1.5G. The sphere is far smaller than the wavelength, and a value for a range is a mean over photon energy.", "r²SCAN puts the filled d bands of Cu and Au too high, so any transitions from them begin too low, in a true metal by some tenths of an eV.", "The lowest plasmon is taken as the first energy at which ε₁ rises through zero with an ε₂ under 2, or under 5 if that zero is sharp. The strongest peak of energy loss can lie far higher. Over 8 eV ε₁ often grazes zero, so the plasmon can be many eV wide, and another zero could have counted. Its energy hasn't been tested against measurement."], "structure": {"cell": {"a": 11.646, "b": 3.61, "c": 6.598, "beta": 110.27}, "sites": [["Cu", "4i", 0.108, 0, 0.6895], ["Cu", "4i", 0.3291, 0, 0.007], ["Au", "2a", 0, 0, 0], ["Au", "4i", 0.4224, 0, 0.6338], ["Ga", "4i", 0.2289, 0, 0.2883]], "relaxed_in": "r²SCAN", "starting_structure": "a calculated one from the Alexandria database"}, "values": {"unscreened_plasma_energy_of_free_electrons_eV": 6.84, "least_unscreened_plasma_energy_over_polarisations_eV": 6.31, "polarisation_of_plasmon_and_onset": "in the direction in which the crystal conducts best", "lowest_plasmon_eV": 11.8, "interband_onset_eV": null, "reflectance_percent": {"450 nm": 56, "550 nm": 66, "633 nm": 72, "650 nm": 74}, "permittivity_at_633_nm": {"ε1": -13, "ε2": 13}, "interband_ε2": {"0.5 eV": 125, "0.75 eV": 61, "1 eV": 36, "1.25 eV": 24, "1.5 eV": 17, "2 eV": 12, "3 eV": 10, "5 eV": 5.6}, "plasmonic_quality_−ε1/ε2_at_633_nm": 1.1, "colour_CIELAB": {"L*": 85, "a*": 2, "b*": 8, "C*": 8}, "sunlight_absorbed_by_an_opaque_piece_percent": 25, "daylight_through_a_10_nm_film_percent": 31, "width_of_hyperbolic_range_eV": 0.0, "absorption_of_a_small_sphere_in_water_um2_per_um3": {"400 to 700 nm": 20, "700 to 1350 nm": 2.5}, "mean_interband_ε2_from_800_to_2500_nm": 45}, "ground_state": {"method": "r²SCAN", "program": "dft", "energy_above_hull_meV_per_atom": 39, "magnetic_order": "none"}, "notes_on_the_results": {"notes": ["The free electrons' plasma energy is 6.84 eV (7.4 nearly perpendicular to the bc plane, 6.7 along b and 6.3 at 8° from c). The plasmon is given for light polarised in the direction in which the crystal conducts best. With the transitions between bands, the lowest plasmon lies at 11.80 eV, where that polarisation's ε₁ rises through zero and ε₂, with the free electrons' part, is 1.8.", "For light polarised in the direction in which the crystal conducts best, the ε₂ of the transitions between bands is already over 1 at 0.3 eV, the lowest energy that is looked at, so no onset is given. A clear window, in which it stays under 1 just above the plasmon, is looked for only where the plasmon lies under 5 eV.", "At 633 nm, depending on the polarisation, the reflectance runs from 70 to 73%, a contrast of 3 points.", "The absorption of a small sphere of it in water has no strong, clear peak between 0.5 and 5 eV, but rises to 86 μm² per μm³ by 5 eV. The sphere's plasmon needs ε₁ near −3.5 and a small ε₂."]}, "run_times": {"this_property": ["r²SCAN single point with independent-particle optics (9 atoms, 525 k-points, 123 bands, k·p interpolation between the k-points): 59 s on 16 vCPUs (AMD EPYC)."]}}